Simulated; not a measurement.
{"title": "Later ligand exchange, on hydroxylated monoclinic ZrO₂(-111), with 4.5 bridging OH per nm²: first Zr(NEtMe)₄ binds at O–H and loses NEtMe as HNEtMe; then the grafted group loses NEtMe as HNEtMe to another O–H; and in this step the grafted group loses NEtMe as HNEtMe to another O–H", "sort": "later ligand exchange", "process": "Steps of this sort occur in a precursor's half-cycle of atomic layer deposition. These molecules and this surface are one of many combinations that were calculated for comparison, and need not be a working process.", "equation": "O–H* + (O)₂Zr(NEtMe)₂* → (O)₃Zr(NEtMe)* + HNEtMe", "notation": "A star marks what is bound to the surface. The atoms before a grafted atom count the surface's hydrogens that its ligands have taken, and it may be bonded to more. NEtMe is ethylmethylamido.", "surface": "hydroxylated monoclinic ZrO₂(-111), with 4.5 bridging OH per nm², carrying the product of O–H* + Zr(NEtMe)₄ → O–Zr(NEtMe)₃* + HNEtMe, and then of O–H* + O–Zr(NEtMe)₃* → (O)₂Zr(NEtMe)₂* + HNEtMe. Its Zr atom is bonded to four O of the face's own", "molecules": ["Zr(NEtMe)₄, tetrakis(ethylmethylamido)zirconium (TEMAZ)", "HNEtMe, ethylmethylamine"], "series": [{"series": "on several surfaces: first Zr(NEtMe)₄ binds at X–H and loses NEtMe as HNEtMe; then the grafted group loses NEtMe as HNEtMe to another X–H; and in this step the grafted group loses NEtMe as HNEtMe to another X–H", "what_changes": "the surface", "here": "hydroxylated monoclinic ZrO₂(-111), with 4.5 bridging OH per nm²"}, {"series": "on hydroxylated monoclinic ZrO₂(-111), with 4.5 bridging OH per nm²: first ZrL₄ binds at O–H and loses L as HL; then the grafted group loses L as HL to another O–H; and in this step the grafted group loses L as HL to another O–H", "what_changes": "the ligand L", "here": "NEtMe"}, {"series": "on hydroxylated monoclinic ZrO₂(-111), with 4.5 bridging OH per nm²: Zr(NEtMe)₄ loses one NEtMe after another, the first as it arrives from the gas", "what_changes": "the number of ligands already lost", "here": 2}], "method": {"slab": "The slab was cut from the bulk crystal, with 3 trilayers, of which the lowest is held. Water was split on it, at places that were sought with the learned potential PET-MAD and ranked in r²SCAN+rVV10. Its back has the same ending, which is held too. The cell has r²SCAN+rVV10's own lattice constants. Every OH bridges two Zr, whereas half of those on the like face of HfO₂ are terminal, so the two differ in their sites as well as their cation. For this record DFT relaxed all but the 45 held atoms of the slab's 149 (Zr₃₇C₆H₂₆N₂O₇₈), in a periodic cell of 11.97 by 12.18 Å at 114° (1.33 nm²) that is 27.5 Å high. Any DFT that went into making the slab beforehand, as for its lattice constants, was done in our DFT code, another plane-wave PAW code.", "dft": "Plane-wave PAW DFT in VASP 6.6.1, with a cutoff of 500 eV, the Γ point alone, Gaussian smearing of 0.01 eV and a dipole correction. Each gas is one molecule in a box, at the same cutoff. The PAW datasets are VASP's C_GW_new, H_GW, N_GW_new, O_GW_new and Zr_sv_GW, whose projectors are applied in real space on slabs. Structures were converged on r²SCAN+rVV10's own forces, to 0.03 eV/Å unless a doubt says otherwise, by our optimiser, in which a learned potential only chooses the next point. Each energy is then a single point from a fresh start, with its total moment held at a whole number. Where a closed shell on a slab had orbitals that polarise easily, or a narrow gap, a start with opposed moments was tried too, and a triplet if that won, if the gap was narrow or, in r²SCAN+rVV10, if one atom had filled and empty levels close together. A molecule with a small gap was tried at other total moments. Other methods began from r²SCAN+rVV10's moments, and on a slab kept an open shell's total. The lowest state is given, and that search can miss a lower one. The values in HSE06-D3(BJ), rev-vdW-DF2 and RPBE are such single points on r²SCAN+rVV10's structures, and not those methods' own minima or saddles. RPBE has no dispersion term, so can put a state that dispersion binds, as it does a large adsorbed molecule, far too high. Short launches in RPBE start each run, seed its spins, and print the charges of r²SCAN+rVV10's orbitals, which they then hold still. Their energies and forces, of which VASP can warn, aren't used.", "search": "Paths were searched with the potential PET-MAD (PET-MAD-S 1.6, learned from r²SCAN without spin), with D3(BJ) added. From 8 choices of reacting atoms it relaxed 211 poses with the bonds half made, tried to climb from 32 of them to saddles, and drove the bonds from 20 other starts, and found 31 paths, repeats included. The choices were of these sorts: at an OH bonded to two Zr, with that group's own hydrogen; at an O atom bonded to three Zr, with the proton of a neighbour, an OH bonded to two Zr; with the proton of an OH bonded to two Zr, the Zr keeping the bonds that it has. A second learned potential made 192 further searches for saddles. 6 of the lowest paths were then tried in DFT. The record gives one that runs downhill from the gas if there is one, and otherwise the lowest, preferring those without side reactions. Each saddle has a negative curvature in DFT, and was followed down on both sides. A lower path, or another reaction altogether, may exist.", "zero_point_terms": "They are harmonic, from the vibrations of 18 atoms at and around the reacting bonds, with all the others held. Each is for r²SCAN+rVV10's own states, and needn't suit a method whose value is between others. None is given for a value whose free molecule isn't wholly among those atoms. DFT's are from central differences of 0.03 Å, which soften the turning of an X–H, so that a free H₂'s or HF's reads up to about 200i cm⁻¹. "}, "known_errors": ["This sort of step missed our check against measurements. Against 4 measured apparent activation energies, of silanes with silica's OH and of water with Al–CH₃, with zero-point terms added, r²SCAN+rVV10 was off by 0.27 eV on average (31% of their mean size), and too low in 2. On the same structures the error was 0.26 eV (30%) in HSE06-D3(BJ), 0.28 eV (33%) in rev-vdW-DF2, 0.48 eV (56%) in RPBE. Of 5 differences over 0.3 eV between those cases, r²SCAN+rVV10 had the right sign in 3, and was off by 0.45 eV (55%) on average. One reference was measured in supercritical CO₂, and one is our slope through two measured rates. No barrier of a metal precursor, or on a nitride, was checked. As a rough test of energies, one molecule's ligand exchanges in r²SCAN+rVV10 released this share of a whole cycle's measured heat, which includes the film's condensation: 72% for Al₂O₃. These checks, and any counts of repeated searches, are from calculations in our DFT code, another code. On our DFT code's structures for 81 cases, VASP's barriers and energies differed from that code's by a mean 0.016 eV in r²SCAN+rVV10 (1.4% of their mean size), by 0.009 eV or less in HSE06-D3(BJ) and RPBE (under 1%), and by 0.031 eV in rev-vdW-DF2 (3%). In the 38 quickest of 64 cases that were repeated whole, r²SCAN+rVV10's values differed by a median 0.013 eV (1%). But three of those searches ended with another path or site, and had values up to fourfold, or 1.5 eV, apart.", "In 97 random steps of this kind, searched with one potential, a second search with twice the tries found a path more than 0.1 eV lower, or one with no barrier, in 16, where barriers averaged 0.9 eV. Three slower ones hadn't ended, and neither search can find a mechanism that wasn't among its routes.", "In our DFT code, a finer k-mesh moved barriers and reaction energies by under 0.01 eV on average (under 1%), and by 0.17 eV at most.", "Energies are electronic ones, extrapolated to no smearing, with no zero-point, thermal or entropy terms and no spin–orbit coupling. They hold for this slab and coverage, and the slab's size wasn't varied for this case."], "doubts": ["Some of these results are doubtful; see the notes after them."], "reacting_bonds": {"site_and_mechanism": "at an OH bonded to two Zr, with that group's own hydrogen", "bonds_to_form": ["H123–N128", "Zr125–O120"], "bonds_to_break": ["O120–H123"], "bonds_free_to_break_or_stay": ["Zr125–N128"]}, "outcome": "Two saddles were found on the path. The path's largest rise is from intermediate 1 to the products apart.", "values": [{"quantity": "barrier", "definition": "The energy of saddle 2 less that of intermediate 1. It's the path's largest rise from a minimum to a later saddle.", "eV": {"r²SCAN+rVV10": 0.69, "HSE06-D3(BJ)": 0.66, "rev-vdW-DF2": 0.63, "RPBE": 0.74}, "agreement": "The slab's 3 methods with dispersion span 0.06 eV, or 9% of r²SCAN+rVV10's value.", "zero_point_term_to_add_eV": {"r²SCAN+rVV10": -0.09}}, {"quantity": "reverse barrier", "definition": "The energy of saddle 2 less that of the path's end. It's the largest such rise on the way back from the path's end.", "eV": {"r²SCAN+rVV10": 0.48, "HSE06-D3(BJ)": 0.47, "rev-vdW-DF2": 0.47, "RPBE": 0.57}, "agreement": "The slab's 3 methods with dispersion span 0.01 eV, or 2% of r²SCAN+rVV10's value.", "zero_point_term_to_add_eV": {"r²SCAN+rVV10": -0.18}}, {"quantity": "largest rise", "definition": "Each method's own largest rise from one state to a later one, between the reactants and the products, among the states that it calculated. In r²SCAN+rVV10 it's from intermediate 1 to the products apart.", "eV": {"r²SCAN+rVV10": 1.74, "HSE06-D3(BJ)": 1.75, "rev-vdW-DF2": 1.59, "RPBE": 0.88}, "agreement": "The slab's 3 methods with dispersion span 0.16 eV, or 9% of r²SCAN+rVV10's value."}, {"quantity": "reaction energy"}, {"quantity": "reaction energy to the lowest product found"}, {"quantity": "reaction energy before anything leaves"}, {"quantity": "desorption energy of what leaves", "definition": "The energy of the products apart less that of the path's end. It includes the surface's relaxation afterwards, and no barrier to it was searched for.", "eV": {"r²SCAN+rVV10": 1.53, "HSE06-D3(BJ)": 1.57, "rev-vdW-DF2": 1.43, "RPBE": 0.71}, "agreement": "The slab's 3 methods with dispersion agree on the sign, and span 0.14 eV, or 9% of r²SCAN+rVV10's value. RPBE, without dispersion, has the same sign as r²SCAN+rVV10."}], "rate_constants": {"about": "log₁₀ of rates in s⁻¹ over one saddle at one site, by harmonic transition-state theory. Each takes its method's energies, and r²SCAN+rVV10's quantum vibrations of the atoms that the zero-point terms cover, with those under 50 cm⁻¹ raised to that. The spread is that of the methods with dispersion. It isn't the whole error, since tunnelling, other paths, anharmonic motion and the other atoms' entropy are left out. None is given where a barrier is too low for the theory, or from a molecule that the method binds by under 3kT. They haven't been checked against measurements, and aren't rates of growth or etching.", "tables": [{"of": "From intermediate 1 over saddle 2. The products lie above this saddle, so the whole step can be far slower.", "rates": [{"celsius": 100, "log10_per_second": {"r²SCAN+rVV10": 4.4, "HSE06-D3(BJ)": 4.7, "rev-vdW-DF2": 5.2, "RPBE": 3.7}, "spread_in_decades": 0.8}, {"celsius": 200, "log10_per_second": {"r²SCAN+rVV10": 6.1, "HSE06-D3(BJ)": 6.4, "rev-vdW-DF2": 6.7, "RPBE": 5.5}, "spread_in_decades": 0.6}, {"celsius": 300, "log10_per_second": {"r²SCAN+rVV10": 7.2, "HSE06-D3(BJ)": 7.4, "rev-vdW-DF2": 7.7, "RPBE": 6.8}, "spread_in_decades": 0.5}, {"celsius": 400, "log10_per_second": {"r²SCAN+rVV10": 8.0, "HSE06-D3(BJ)": 8.2, "rev-vdW-DF2": 8.4, "RPBE": 7.6}, "spread_in_decades": 0.4}]}, {"of": "Backwards from the path's end over saddle 2. The molecule can desorb instead, so this doesn't rank gases by how readily they react.", "rates": [{"celsius": 100, "log10_per_second": {"r²SCAN+rVV10": 8.7, "HSE06-D3(BJ)": 8.8, "rev-vdW-DF2": 8.9, "RPBE": 7.6}, "spread_in_decades": 0.2}, {"celsius": 200, "log10_per_second": {"r²SCAN+rVV10": 9.6, "HSE06-D3(BJ)": 9.7, "rev-vdW-DF2": 9.8, "RPBE": 8.7}, "spread_in_decades": 0.2}, {"celsius": 300, "log10_per_second": {"r²SCAN+rVV10": 10.3, "HSE06-D3(BJ)": 10.3, "rev-vdW-DF2": 10.3, "RPBE": 9.5}, "spread_in_decades": 0.0}, {"celsius": 400, "log10_per_second": {"r²SCAN+rVV10": 10.7, "HSE06-D3(BJ)": 10.7, "rev-vdW-DF2": 10.8, "RPBE": 10.1}, "spread_in_decades": 0.1}]}]}, "notes": ["HSE06-D3(BJ)'s exact exchange is on VASP's coarser grid (PRECFOCK = Fast). "], "states": {"about": "All of these are r²SCAN+rVV10's, unless a key names another method. An atom's number is its place in the cell, and a bonded neighbour is any atom within about 1.3 times the sum of the covalent radii, which at a saddle can be a mere contact. Energies count from the surface before the step, with any arriving gas far away. An imaginary wavenumber is from DFT's curvature along a direction that the optimiser's model gave, so its size is roughly a lower limit. A slab's gap and edges are those of the whole thin slab at its k-points, surface states and underside included, so they aren't the material's own. Where a molecule has no bound empty level, its LUMO is a state of its box. The dipole is the whole cell's, and is positive where its positive end is on top. Bader's charges are from VASP's smooth valence density, in basins that critic2 found, and in tests lay up to 0.23 e from those of our DFT code (about 6% of Si's, and 10% of H's). ", "in_order": [{"state": "the surface before the step", "is": "a minimum", "energy_eV": 0.0, "lengths_Å": {"H123–N128": 2.09, "Zr125–O120": 3.63, "O120–H123": 0.98, "Zr125–N128": 2.08}, "bonded_neighbours_Å": {"O120": "H123 0.98, Zr99 2.22, Zr104 2.29", "H123": "O120 0.98", "Zr125": "O118 1.91, O115 2.05, O96 2.48, O108 2.56, N128 2.08, N140 2.24", "N128": "C127 1.46, C129 1.46, Zr125 2.08"}, "bader_charges_e": {"O120": -1.33, "H123": 0.61, "Zr125": 2.46, "N128": -1.31}, "gap_eV": {"r²SCAN+rVV10": 3.37, "HSE06-D3(BJ)": 4.33}, "band_edges_from_the_vacuum_eV": {"r²SCAN+rVV10": {"highest_filled": -5.35, "lowest_empty": -1.98}, "HSE06-D3(BJ)": {"highest_filled": -5.94, "lowest_empty": -1.61}}, "dipole_e_Å": 0.07}, {"state": "the path's start", "is": "a minimum", "energy_eV": 0.08, "lengths_Å": {"H123–N128": 2.7, "Zr125–O120": 3.38, "O120–H123": 0.96, "Zr125–N128": 2.08}, "other_bonds_since_the_reactants": "Zr92–O120 formed, and O96–Zr125 parted"}, {"state": "saddle 1", "is": "a saddle", "energy_eV": 0.09, "lengths_Å": {"H123–N128": 2.76, "Zr125–O120": 3.22, "O120–H123": 0.96, "Zr125–N128": 2.07}, "angles_deg": {"O120–H123–N128": 128, "Zr125–N128–H123": 76, "H123–O120–Zr125": 70, "N128–Zr125–O120": 78}, "bonded_neighbours_Å": {"O120": "H123 0.96, Zr99 2.16, Zr92 2.67", "H123": "O120 0.96", "Zr125": "O118 1.91, O115 1.98, O108 2.62, N128 2.07, N140 2.21", "N128": "C127 1.45, C129 1.45, Zr125 2.07"}, "bader_charges_e": {"O120": -1.37, "H123": 0.64, "Zr125": 2.45, "N128": -1.32}, "gap_eV": {"r²SCAN+rVV10": 3.22, "HSE06-D3(BJ)": 4.21}, "dipole_e_Å": 0.22, "other_bonds_since_the_reactants": "Zr92–O120 formed, and O96–Zr125 parted"}, {"state": "intermediate 1", "is": "a minimum", "energy_eV": -0.27, "lengths_Å": {"H123–N128": 2.97, "Zr125–O120": 2.32, "O120–H123": 0.96, "Zr125–N128": 2.05}, "bonded_neighbours_Å": {"O120": "H123 0.96, Zr99 2.23, Zr125 2.32", "H123": "O120 0.96", "Zr125": "O118 1.90, O115 2.04, O120 2.32, N128 2.05, N140 2.36", "N128": "C127 1.45, C129 1.45, Zr125 2.05"}, "bader_charges_e": {"O120": -1.34, "H123": 0.6, "Zr125": 2.49, "N128": -1.3}, "gap_eV": {"r²SCAN+rVV10": 3.13, "HSE06-D3(BJ)": 4.09}, "dipole_e_Å": 0.1, "other_bonds_since_the_reactants": "O96–Zr125, Zr104–O120 and O108–Zr125 parted"}, {"state": "saddle 2", "is": "a saddle", "energy_eV": 0.42, "lengths_Å": {"H123–N128": 1.38, "Zr125–O120": 2.29, "O120–H123": 1.16, "Zr125–N128": 2.22}, "angles_deg": {"O120–H123–N128": 149, "Zr125–N128–H123": 73, "H123–O120–Zr125": 72, "N128–Zr125–O120": 66}, "imaginary_wavenumber_per_cm": 947, "bonded_neighbours_Å": {"O120": "H123 1.16, Zr99 2.05, Zr125 2.29", "H123": "O120 1.16, Zr125 2.23", "Zr125": "O118 1.89, O115 2.05, O120 2.29, O96 2.32, N128 2.22, N140 2.40, H123 2.23", "N128": "C127 1.46, C129 1.46, Zr125 2.22"}, "bader_charges_e": {"O120": -1.33, "H123": 0.57, "Zr125": 2.5, "N128": -1.28}, "gap_eV": {"r²SCAN+rVV10": 3.39, "HSE06-D3(BJ)": 4.4}, "dipole_e_Å": 0.09, "other_bonds_since_the_reactants": "Zr104–O120 parted"}, {"state": "the path's end", "is": "a minimum", "energy_eV": -0.06, "lengths_Å": {"H123–N128": 1.03, "Zr125–O120": 2.08, "O120–H123": 2.0, "Zr125–N128": 2.4}, "bonded_neighbours_Å": {"O120": "Zr99 2.02, Zr125 2.08", "H123": "N128 1.03", "Zr125": "O118 1.89, O115 2.05, O120 2.08, O96 2.27, N128 2.40, N140 2.57", "N128": "H123 1.03, C129 1.47, C127 1.47, Zr125 2.40"}, "bader_charges_e": {"O120": -1.29, "H123": 0.48, "Zr125": 2.5, "N128": -1.24}, "gap_eV": {"r²SCAN+rVV10": 3.25, "HSE06-D3(BJ)": 4.24}, "dipole_e_Å": 0.48, "other_bonds_since_the_reactants": "Zr104–O120 and O108–Zr125 parted"}, {"state": "the surface after the step", "is": "a minimum", "lengths_Å": {"Zr125–O120": 2.01}, "bonded_neighbours_Å": {"O120": "Zr125 2.01, Zr99 2.05", "Zr125": "O118 1.89, O120 2.01, O115 2.06, O96 2.17, N140 2.54"}, "bader_charges_e": {"O120": -1.27, "Zr125": 2.47}, "gap_eV": {"r²SCAN+rVV10": 3.17, "HSE06-D3(BJ)": 4.2}, "band_edges_from_the_vacuum_eV": {"r²SCAN+rVV10": {"highest_filled": -5.13, "lowest_empty": -1.95}, "HSE06-D3(BJ)": {"highest_filled": -5.76, "lowest_empty": -1.56}}, "dipole_e_Å": 0.12, "other_bonds_since_the_reactants": "Zr104–O120 and O108–Zr125 parted"}, {"state": "the leaving gas", "is": "a molecule of C₃H₉N", "lengths_Å": {"H123–N128": 1.02}, "bonded_neighbours_Å": {"H123": "N128 1.02", "N128": "H123 1.02, C129 1.45, C127 1.46"}, "bader_charges_e": {"H123": 0.39, "N128": -1.15}, "homo_lumo_gap_eV": {"r²SCAN+rVV10": 5.11, "HSE06-D3(BJ)": 5.58}}]}, "structures": {"about": "Positions in Å of the reacting groups and the atoms that hold them, with the vacuum along +z. The slab is periodic in its plane, so two bonded atoms may be printed a cell apart. The minima and saddles are r²SCAN+rVV10's.", "the path's start": "Zr92 2.19 9.15 14.10; O96 0.79 7.62 13.96; Zr99 2.01 5.83 14.26; Zr104 4.99 7.26 14.74; O108 -1.66 9.21 15.07; O115 1.06 9.92 15.67; O118 -0.68 7.25 16.59; O120 2.59 7.20 15.84; H123 2.35 7.22 16.77; Zr125 -0.02 8.99 17.03; C126 -0.17 7.19 19.84; C127 1.14 7.97 19.83; N128 1.26 8.81 18.66; C129 2.44 9.66 18.73; H130 -0.25 6.54 18.97; H131 -1.03 7.87 19.84; H132 -0.24 6.57 20.74; H133 1.20 8.60 20.74; H134 1.99 7.27 19.89; H135 2.39 10.35 19.59; H136 2.56 10.25 17.82; H137 3.36 9.06 18.86; N140 -1.08 10.91 17.16", "saddle 1": "Zr92 2.19 9.15 14.09; O96 0.79 7.63 13.96; Zr99 2.00 5.84 14.27; Zr104 5.00 7.26 14.73; O108 -1.65 9.20 15.04; O115 1.09 9.94 15.65; O118 -0.69 7.24 16.59; O120 2.50 7.20 15.88; H123 2.44 7.09 16.83; Zr125 0.06 8.95 17.02; C126 -0.17 7.15 19.84; C127 1.14 7.93 19.85; N128 1.28 8.78 18.68; C129 2.46 9.62 18.78; H130 -0.24 6.50 18.96; H131 -1.02 7.83 19.83; H132 -0.26 6.53 20.73; H133 1.19 8.55 20.76; H134 1.99 7.23 19.93; H135 2.41 10.30 19.63; H136 2.59 10.21 17.87; H137 3.38 9.01 18.90; N140 -1.04 10.86 17.16", "saddle 2": "Zr92 2.23 9.22 13.97; O96 0.80 7.69 14.45; Zr99 2.00 5.82 14.49; Zr104 5.06 7.23 14.70; O108 -1.67 9.12 14.83; O115 1.29 9.99 15.60; O118 -0.90 7.26 16.59; O120 2.17 6.71 16.33; H123 2.28 7.08 17.43; Zr125 0.63 8.37 16.67; C126 0.48 6.32 19.53; C127 1.61 7.32 19.68; N128 1.94 7.97 18.42; C129 3.05 8.91 18.55; H130 0.74 5.56 18.78; H131 -0.44 6.80 19.20; H132 0.29 5.81 20.48; H133 1.34 8.08 20.43; H134 2.51 6.82 20.07; H135 2.82 9.72 19.25; H136 3.30 9.35 17.58; H137 3.95 8.40 18.92; N140 -0.71 10.32 17.10", "the path's end": "Zr92 2.25 9.22 13.96; O96 0.79 7.70 14.41; Zr99 2.00 5.83 14.52; Zr104 5.06 7.23 14.70; O108 -1.69 9.12 14.84; O115 1.31 9.95 15.61; O118 -0.85 7.25 16.58; O120 2.13 6.72 16.33; H123 2.55 7.38 18.17; Zr125 0.75 8.26 16.61; C126 0.58 6.66 19.81; C127 1.60 7.77 19.94; N128 2.09 8.19 18.61; C129 3.07 9.29 18.66; H130 0.99 5.81 19.27; H131 -0.31 7.00 19.27; H132 0.27 6.32 20.80; H133 1.17 8.65 20.43; H134 2.46 7.45 20.55; H135 2.58 10.20 19.02; H136 3.46 9.47 17.66; H137 3.90 9.05 19.34; N140 -0.68 10.33 17.11"}, "notes_on_the_results": {"doubts": ["The step draws O118 and O120, which are to hold Zr125, from 4.2 to 3.0 Å apart. Its energies include any strain of that, and may be far lower at a closer pair.", "This path's product lies 0.8 eV above the lowest that was found in r²SCAN+rVV10, so the rise to it is this path's alone, and the step's may be far lower."]}, "run_times": ["search for the lowest product with the learned potential PET-MAD and D3(BJ), 3 runs (149 to 175 atoms): 546 to 1,045 s each on 16 vCPUs (AMD EPYC, Intel Xeon).", "first guesses at the step's saddles with the learned potential PET-MAD and D3(BJ), 3 runs (149 to 175 atoms): 578 to 1,237 s each on 16 vCPUs (AMD EPYC, Intel Xeon).", "relaxations with a learned potential, and not DFT, 3 runs (136 to 162 atoms): 23 to 71 s each on one shared H100.", "checks of the proposed structures with the learned potential PET-MAD and D3(BJ), 4 runs (149 to 175 atoms): 93 to 235 s each on 8 vCPUs (AMD EPYC, Intel Xeon).", "r²SCAN+rVV10 relaxation in VASP, with the learned potential PET-MAD choosing the steps, 16 runs (126 to 162 atoms): 502 to 2,765 s each on 32 vCPUs (AMD EPYC, Intel Xeon).", "r²SCAN+rVV10 single point in VASP, after a rough start in RPBE, 21 runs (126 to 162 atoms): 349 to 716 s each on 32 vCPUs (AMD EPYC, Intel Xeon).", "r²SCAN+rVV10 relaxation of a molecule in VASP, with the learned potential PET-MAD choosing the steps, 3 runs (13 to 49 atoms): 192 to 4,454 s each on 8 vCPUs (AMD EPYC).", "r²SCAN+rVV10 single point of a molecule in VASP, after a rough start in RPBE, 3 runs (13 to 49 atoms): 156 to 6,164 s each on 8 vCPUs (AMD EPYC).", "search for the step's paths with the learned potential PET-MAD and D3(BJ) (149 atoms): 3,548 s on 16 vCPUs (Intel Xeon).", "searches for saddles and their ends with a learned potential, and not DFT, 3 runs (149 atoms): 34 to 599 s each on one shared H100.", "turning groups about their bonds, with no energies: 4 s on 4 vCPUs (AMD EPYC).", "r²SCAN+rVV10 search for saddles and their ends in VASP, with the learned potential PET-MAD choosing the steps (149 atoms): 16,236 s on 32 vCPUs (AMD EPYC).", "rev-vdW-DF2 single point in VASP, after a rough start in RPBE, 7 runs (136 to 149 atoms): 294 to 456 s each on 16 vCPUs (AMD EPYC, Intel Xeon).", "RPBE single point in VASP, after a rough start in RPBE, 7 runs (136 to 149 atoms): 223 to 432 s each on 16 vCPUs (AMD EPYC, Intel Xeon).", "HSE06-D3(BJ) single point in VASP, after a rough start in RPBE, 7 runs (136 to 149 atoms): 1,173 to 1,681 s each on 32 vCPUs (AMD EPYC, Intel Xeon).", "rev-vdW-DF2 single point of a molecule in VASP, after a rough start in RPBE (13 atoms): 67 s on 8 vCPUs (Intel Xeon).", "RPBE single point of a molecule in VASP, after a rough start in RPBE (13 atoms): 32 s on 8 vCPUs (Intel Xeon).", "HSE06-D3(BJ) single point of a molecule in VASP, after a rough start in RPBE (13 atoms): 58 s on 8 vCPUs (Intel Xeon).", "r²SCAN+rVV10 force constants by finite differences in VASP, 6 runs (136 to 149 atoms): 10,375 to 22,926 s each on 32 vCPUs (AMD EPYC, Intel Xeon).", "r²SCAN+rVV10 force constants by finite differences in VASP (13 atoms): 2,312 s on 8 vCPUs (Intel Xeon)."]}